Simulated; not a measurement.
{"formula": "Li2VBr4", "space_group": "Cmmm", "property": "refractive index and optical absorption", "method": {"name": "r²SCAN+U by independent particles, moved to HSE06's gap, without excitons, local fields, phonons or spin–orbit coupling", "program": "dft", "known_error": "We have no test on magnets, and in our tests on 54 other crystals with direct gaps over 1.2 eV, it missed the refractive index measured below the gap by 3% on average."}, "notes": ["In a magnet one shift for all transitions is crude, and those within an ion's own shell, which colour many such crystals, are missing.", "The onsets share the error of HSE06's gap. In our tests on 44 magnetic insulators of 3d metals, HSE06 missed the measured gap, mostly an edge of absorption, by 0.7 eV on average, and was usually too wide.", "The remaining notes are on the crystal's structure and ground state.", "In our tests on five chlorides and bromides, the gap in r²SCAN with a U was up to 1.5 eV too narrow.", "r²SCAN+U can choose the wrong magnetic order, or give one to a crystal that really has none."], "caution": "The crystal's structure or ground state is in some doubt; see the notes after the results.", "values": {"refractive_index_at_long_wavelengths": 1.84, "electronic_permittivity": 3.39, "refractive_index_at_589_nm": 1.87, "refractive_index_at_589_nm_by_polarisation": {"along a": 1.86, "along b": 1.87, "along c": 1.89}, "birefringence_at_long_wavelengths": 0.026, "birefringence_at_589_nm": 0.029, "abbe_number": 38, "onset_of_direct_absorption_at_1_per_μm_eV": 4.51, "onset_above_band_gap_eV": 0.28, "onset_of_direct_absorption_at_10_per_μm_eV": 5.68, "direct_absorption_at_589_nm_per_μm": 0, "efficiency_of_an_ideal_solar_cell_0.5_μm_thick_by_direct_absorption_percent": 0.0}, "structure": {"cell": {"a": 7.783, "b": 10.997, "c": 3.834}, "sites": [["Li", "4e", 0.25, 0.25, 0], ["V", "2c", 0.5, 0, 0.5], ["Br", "4g", 0.2622, 0, 0], ["Br", "4j", 0, 0.2584, 0.5]], "relaxed_in": "r²SCAN+U (U = 1 eV on V)", "starting_structure": "a calculated one, made by putting other elements into a structure from the Materials Project or the Crystallography Open Database and relaxing it with the learned potential PET-OMat"}, "ground_state": {"method": "r²SCAN+U", "program": "dft", "energy_above_hull_meV_per_atom": 3, "magnetic_order": "antiferromagnetic"}, "notes_on_the_results": {"notes": ["Every transition is moved up by 1.02 eV, which makes the least direct gap 4.23 eV, as in HSE06. That is also its band gap.", "The transition across r²SCAN+U's least direct gap is forbidden or nearly so: its Kane energy 2|p|²/m is under 0.01 eV. The first transition at that point whose mean Kane energy is 1 eV or more lies 2.15 eV higher.", "The polarisations' onsets lie close together: their spread, from where one reaches 1 per μm to where all do, is 0.03 eV.", "Up to 11 eV, the mean ε₂, smoothed by 0.1 eV, has peaks of 0.64 at 5.7 eV and 7.1 at 9.7 eV.", "The remaining notes are on the crystal's structure and ground state.", "Learned potentials relaxed some other structures of this formula and put them higher, and DFT didn't calculate them, so one may still be lower."]}, "run_times": {"this_property": ["HSE06 single point with band energies (14 atoms, 3×3×3 k-mesh, bands at 6 k-points, spin-polarised): 14 s on 16 vCPUs (AMD EPYC).", "r²SCAN+U single point with independent-particle optics (14 atoms, 128 k-points, 64-point k-mesh for the optics, 118 bands, k·p interpolation between the k-points, spin-polarised): 26 s on 16 vCPUs (AMD EPYC).", "r²SCAN+U single point with independent-particle optics (14 atoms, 128 k-points, 1 k-point for the optics, 38 empty bands, spin-polarised): 10 s on 16 vCPUs (AMD EPYC).", "Together these used 13 vCPU-minutes."]}}